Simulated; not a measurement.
{"formula": "Ca2ZnN2", "space_group": "I4/mmm", "property": "Bader charges", "method": {"name": "r²SCAN, with Bader's analysis of the density", "program": "our DFT code", "known_error": "In our tests on over 100 crystals, our DFT code's and VASP's mean charges of an element differed by 0.01 e in the median, and by about 0.3 e at most, in perchlorates, where our DFT code's match a calculation with all the electrons."}, "notes": ["A Bader charge is not an oxidation state: in a salt it's usually smaller, and in an alloy it also counts how the atoms share the space.", "Our own script averages the atoms' charges, and gives any maximum of the density on a bond between two like atoms of a non-metal or metalloid to those atoms."], "values": {"mean_charges_e": {"Ca": 1.47, "Zn": 0.56, "N": -1.75}, "mean_basin_volumes_Å3": {"Ca": 12.8, "Zn": 18.9, "N": 17.6}}, "structure": {"cell": {"a": 3.572, "c": 12.503}, "sites": [["Ca", "4e", 0, 0, 0.3369], ["Zn", "2a", 0, 0, 0], ["N", "4e", 0, 0, 0.1456]], "relaxed_in": "r²SCAN", "starting_structure": "a measured one from the Crystallography Open Database"}, "ground_state": {"method": "r²SCAN", "program": "our DFT code", "energy_above_hull_meV_per_atom": 0, "magnetic_order": "none"}, "notes_on_the_results": {"notes": ["The remaining notes are on the crystal's structure and ground state.", "At its size, the gap in r²SCAN is typically 20 to 40% too narrow, by our tests, and can be under half the real one."]}, "run_times": {"this_property": ["Our DFT code, r²SCAN single point with Bader charges (5 atoms, 512 k-points): 6 s on 4 vCPUs (AMD EPYC)."]}}